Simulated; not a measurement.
{"formula": "CaMg14Al", "space_group": "Amm2", "property": "optical response and colour of a metal", "method": {"name": "r²SCAN", "program": "dft", "known_error": "In our tests on 21 metals, its reflectance near 633 nm missed the measured one by 4 percentage points in the median, but by 19 to 28 in copper, TiN and AuAl₂, and in an earlier test by 38 in VN."}, "notes": ["The spectrum is that of independent particles, without local fields or spin–orbit coupling. The free electrons' damping isn't calculated, but taken as 0.1 eV. The transitions between bands are smeared by 0.1 eV, and their lifetimes, which would smooth peaks and dips, are left out.", "A reflectance is a flat surface's at normal incidence, and the colour is that of its mirror reflection in daylight. They and ε are means over polarisations. The film is free-standing and has that mean ε, and the sunlight is AM1.5G. The sphere is far smaller than the wavelength, and a value for a range is a mean over photon energy.", "The lowest plasmon is taken as the first energy at which ε₁ rises through zero with an ε₂ under 2, or under 5 if that zero is sharp. The strongest peak of energy loss can lie far higher. Over 8 eV ε₁ often grazes zero, so the plasmon can be many eV wide, and another zero could have counted. Its energy hasn't been tested against measurement."], "caution": "The crystal's structure or ground state is in some doubt; see the notes after the results.", "values": {"unscreened_plasma_energy_of_free_electrons_eV": 4.85, "least_unscreened_plasma_energy_over_polarisations_eV": 4.29, "polarisation_of_plasmon_and_onset": "along c", "lowest_plasmon_eV": 11.01, "interband_onset_eV": null, "reflectance_percent": {"450 nm": 87, "550 nm": 88, "633 nm": 88, "650 nm": 88}, "permittivity_at_633_nm": {"ε1": -28, "ε2": 10}, "interband_ε2": {"0.5 eV": 192, "0.75 eV": 118, "1 eV": 63, "1.25 eV": 37, "1.5 eV": 21, "2 eV": 9.3, "3 eV": 3.4, "5 eV": 0.92}, "plasmonic_quality_−ε1/ε2_at_633_nm": 2.7, "colour_CIELAB": {"L*": 95, "a*": 0, "b*": 1, "C*": 1}, "sunlight_absorbed_by_an_opaque_piece_percent": 12, "daylight_through_a_10_nm_film_percent": 26, "width_of_hyperbolic_range_eV": 0.0, "absorption_of_a_small_sphere_in_water_um2_per_um3": {"400 to 700 nm": 7.2, "700 to 1350 nm": 1.3}, "mean_interband_ε2_from_800_to_2500_nm": 77}, "structure": {"cell": {"a": 10.329, "b": 6.374, "c": 11.23}, "sites": [["Ca", "2a", 0, 0, 0], ["Mg", "2b", 0.5, 0, 0.005], ["Mg", "2b", 0.5, 0, 0.5027], ["Mg", "4c", 0.2376, 0, 0.3423], ["Mg", "4c", 0.2588, 0, 0.8367], ["Mg", "4d", 0, 0.2427, 0.7493], ["Mg", "4e", 0.5, 0.2457, 0.2548], ["Mg", "8f", 0.2536, 0.247, 0.59], ["Al", "2a", 0, 0, 0.5132]], "relaxed_in": "r²SCAN", "starting_structure": "a calculated one from the Alexandria database"}, "ground_state": {"method": "r²SCAN", "program": "dft", "energy_above_hull_meV_per_atom": 55, "magnetic_order": "none"}, "notes_on_the_results": {"notes": ["The free electrons' plasma energy is 4.85 eV (4.3 along a, 5.0 along b and 5.2 along c). The plasmon is given for light polarised along c, where the crystal conducts best. With the transitions between bands, the lowest plasmon lies at 11.01 eV, where that polarisation's ε₁ rises through zero and ε₂, with the free electrons' part, is 0.08.", "For light polarised along c, the ε₂ of the transitions between bands is already over 1 at 0.3 eV, the lowest energy that is looked at, so no onset is given. But it falls under 1 higher up. Counting only energies below 5 eV, it stays there longest from 4.77 eV, and that stretch lasts up to 20 eV, as far as is looked. A clear window, in which it stays under 1 just above the plasmon, is looked for only where the plasmon lies under 5 eV.", "At 633 nm, depending on the polarisation, it reflects 90% along a, 87% along b and 88% along c, a contrast of 3 points.", "The absorption of a small sphere of it in water has no strong, clear peak between 0.5 and 5 eV, but rises to 517 μm² per μm³ by 5 eV. The sphere's plasmon needs ε₁ near −3.5 and a small ε₂.", "The remaining notes are on the crystal's structure and ground state.", "Learned potentials relaxed some other structures of this formula and put them higher, and DFT didn't calculate them, so one may still be lower."]}, "run_times": {"this_property": ["r²SCAN single point with independent-particle optics (16 atoms, 180 k-points, 90-point k-mesh for the optics, 191 bands, k·p interpolation between the k-points): 66 s on 16 vCPUs (AMD EPYC)."]}}